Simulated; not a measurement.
{"formula": "BaMn2As2", "space_group": "I4/mmm", "property": "relaxed structure and ground state", "method": {"name": "PBE", "program": "dft", "in_general": "The crystal is relaxed with density functional theory in a plane-wave PAW code, using PBE, a GGA functional, with spin. DFT starts from a learned potential's guess (PET-MAD or PET-OMat) where that lies near the starting structure, and from the starting structure too where the guess goes far. A few collinear magnetic orders are tried wherever a moment survives, and the relaxation keeps the starting symmetry unless such an order lowers it. All this is at 0 K, for perfectly ordered crystals, without zero-point energy, spin–orbit coupling, a Hubbard U or long-range dispersion forces."}, "structure": {"cell": {"a": 4.099, "c": 13.324}, "sites": [["Ba", "2a", 0, 0, 0], ["Mn", "4d", 0, 0.5, 0.25], ["As", "4e", 0, 0, 0.3579]], "relaxed_in": "PBE", "starting_structure": "a calculated one from the Materials Project", "before_relaxation": {"space_group": "I4/mmm", "cell": {"a": 4.264, "c": 13.381}, "sites": [["Ba", "2a", 0, 0, 0], ["Mn", "4d", 0, 0.5, 0.25], ["As", "4e", 0, 0, 0.3619]]}}, "values": {"volume_Å3_per_atom": 22.39, "density_g_per_cm3": 5.89, "formation_energy_eV_per_atom": -0.663, "band_gap_eV": 0.11, "least_direct_gap_eV": 0.25, "magnetic_order": "antiferromagnetic", "net_spin_moment_μB_per_formula_unit": 0.0, "largest_atomic_spin_moment_μB": 3.37}, "notes_on_the_results": {"notes": ["Relaxed BaMn₂As₂: space group I4/mmm, 5 atoms in the primitive cell, 22.39 Å³ per atom, 5.89 g/cm³", "Neighbours: Ba has 8 As at 3.46 Å [BaAs₈ cube]. Mn has 4 As at 2.50 Å and 4 Mn at 2.90 Å [MnAs₄ tetrahedron]. As has 4 Mn at 2.50 Å and 4 Ba at 3.46 Å. The shortest Ba–Mn distance is 3.91 Å.", "DFT ends in this structure both from the starting structure and from a learned potential's guess.", "Formation energy: −0.663 eV per atom, from bcc Ba (space group Im-3m), α-Mn (space group I-43m, taken as ferrimagnetic, unlike the real metal) and grey As (space group R-3m).", "Magnetism: antiferromagnetic, with no net moment. Spins are opposed in all of the Mn–Mn pairs at 2.90 Å and in none at 4.10 Å. The spins form alternating (101) layers, 2.0 Å apart. The moments within atomic spheres, whose radii are about 0.4 of each atom's shortest bond and so grow with it, are Mn ±3.37 μB.", "This is the lowest state found from 22 collinear starts. On one structure close to the final one, rougher runs with fewer k-points give the states these energies in meV per Mn, by the share of Mn–Mn pairs that are opposed: this order (all at 2.90 Å and all at 6.66 Å), −379; all at 2.90 Å and none at 6.66 Å, −354; half at 2.90 Å and none at 6.66 Å, −215; half at 2.90 Å and half at 6.66 Å, −185; parallel, 0. With each relaxed and with the full k-points, this state lies 258 meV per Mn below parallel spins. The list leaves out further states, from +5.7 up.", "Band gap (PBE): 0.11 eV, indirect, from Γ to a point near k = (0, 0, 0.56). At their nearest, the two edges' k-points lie 0.26 Å⁻¹ apart. The least direct gap is 0.25 eV, at a point near k = (0, 0, 0.59). Here k is in the reciprocal axes of the conventional cell."]}, "run_times": {"this_calculation": ["PBE single point, 28 runs: from 5 s (5 atoms, 288 k-points, spin-polarised, light settings) to 34 s (5 atoms, 972 k-points, spin-polarised) on 4 vCPUs, summing to 5.7 min.", "PBE single point, 3 runs (spin-polarised): from 12 s (10 atoms, 288 k-points, light settings) to 15 s (20 atoms, 128 k-points, light settings) on 16 vCPUs, summing to 39 s.", "PBE relaxation, 5 runs (5 atoms, spin-polarised): from 6 s (147 k-points, 2 steps) to 39 s (400 k-points, 6 steps) on 4 vCPUs (AMD EPYC), summing to 1.7 min.", "PBE relaxation (20 atoms, 98 k-points, spin-polarised, 6 steps): 51 s on 16 vCPUs (AMD EPYC).", "PBE single point with band energies, 2 runs (5 atoms, 400 k-points, spin-polarised): 14 s (bands at 15 k-points) and 32 s (bands at 112 k-points) on 4 vCPUs (AMD EPYC).", "Together these used 57 vCPU-minutes."]}}